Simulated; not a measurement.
{"formula": "Sr2BeSi2O7", "space_group": "P-42_1m", "property": "electric field gradients and quadrupole couplings", "method": {"name": "r²SCAN", "program": "dft", "known_error": "In our tests on 74 crystals, 83 quadrupole couplings of various elements lay typically 10% from the measured ones, and within 25% four times in five, though small ones can be far off."}, "notes": ["The gradients are for atoms at rest. Vzz is the tensor's principal value of largest size. A coupling is the size of eQVzz/h, for the isotope's tabulated quadrupole moment Q (Stone, IAEA, INDC(NDS)-0833, 2021). A site's number counts its element's sites in the structure's order.", "The remaining notes are on the crystal's structure and ground state.", "The gap in r²SCAN is typically 20 to 30% too narrow, by our tests."], "caution": "Some of these results are doubtful; see the notes after them.", "values": {"sites": {"Sr": {"Vzz_1e21_V_per_m2": 5.06, "asymmetry": 0.97, "isotope": "87Sr", "quadrupole_coupling_size_MHz": 37.3, "highest_NQR_line_MHz": 5.72}, "Be": {"Vzz_1e21_V_per_m2": 0.24, "asymmetry": 0.0, "isotope": "9Be", "quadrupole_coupling_size_MHz": 0.308, "highest_NQR_line_MHz": 0.154}, "Si": {"Vzz_1e21_V_per_m2": 3.51, "asymmetry": 0.48}, "O1": {"Vzz_1e21_V_per_m2": 6.83, "asymmetry": 0.48, "Vzz_axis": "at right angles to c", "isotope": "17O", "quadrupole_coupling_size_MHz": 4.23, "highest_NQR_line_MHz": 1.22}, "O2": {"Vzz_1e21_V_per_m2": 4.89, "asymmetry": 0.03, "Vzz_axis": "towards a neighbouring Si", "isotope": "17O", "quadrupole_coupling_size_MHz": 3.03, "highest_NQR_line_MHz": 0.908}, "O3": {"Vzz_1e21_V_per_m2": 5.41, "asymmetry": 0.52, "Vzz_axis": "towards a neighbouring Si", "isotope": "17O", "quadrupole_coupling_size_MHz": 3.35, "highest_NQR_line_MHz": 0.959}}}, "structure": {"cell": {"a": 7.578, "c": 5.228}, "sites": [["Sr", "4e", 0.1645, 0.6645, 0.4899], ["Be", "2a", 0, 0, 0], ["Si", "4e", 0.3545, 0.8545, 0.0353], ["O", "2c", 0, 0.5, 0.8488], ["O", "4e", 0.3603, 0.8603, 0.7293], ["O", "8f", 0.0827, 0.1694, 0.8319]], "relaxed_in": "r²SCAN", "starting_structure": "a guess, made by putting other elements into another crystal's structure, and relaxing or resizing it with learned potentials"}, "ground_state": {"method": "r²SCAN", "program": "dft", "energy_above_hull_meV_per_atom": 2, "magnetic_order": "none"}, "notes_on_the_results": {"notes": ["By Löwdin's projections, O1's p orbital along the axis of Vzz holds 1.61 electrons, and the two across it 1.78 each on average; O2's p orbital along the axis of Vzz holds 1.62 electrons, and the two across it 1.75 each on average; O3's p orbital along the axis of Vzz holds 1.61 electrons, and the two across it 1.75 each on average. These counts move charge from anions to cations, so they compare only between sites with like neighbours, and to about 0.03 electron. In our tests an imbalance of under 0.2 electron followed the gradient poorly.", "Where the asymmetry is near 1, Vzz's sign and axis say little."]}, "run_times": {"this_property": ["r²SCAN single point with electric field gradients (24 atoms, 175 k-points): 26 s on 4 vCPUs (Intel Xeon).", "r²SCAN single point (24 atoms, 175 k-points): 55 s on 4 vCPUs (Intel Xeon).", "Together these used 5.4 vCPU-minutes."]}}